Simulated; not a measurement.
{"formula": "Cu2CdSnTe2S2", "space_group": "Fmm2", "property": "phonon spectrum", "method": {"name": "harmonic phonons by finite displacements in r²SCAN+rVV10", "program": "The DFT code for the forces and phonopy 4.13 for the dynamical matrices, with our own scripts for the force constants, their interpolation and the sums", "known_error": "In our tests on crystals that r²SCAN makes metals without moments, the entropy at 298 K was typically 2% from the measured one and at worst 13% too low (13 crystals), the highest optical frequency at Γ, without any longitudinal shift, typically 4% and at worst 14% (14), and the zone's boundary wasn't tested. Those tests had phonopy's usual interpolation, and not this one, which hasn't been tested against measurement. It's least sure for the softest sound waves, which it can make too stiff or too soft, and so for the displacements, above all in layers, chains or molecules."}, "notes": ["The force constants are from frozen waves at 5 distinct wavevectors, on a superlattice that is at least 11 Å across.", "The electrons are smeared by 0.15 eV, which weakens any anomaly that comes from the Fermi surface.", "The sums over the modes are given whether or not the crystal survives to each temperature, and leave out anharmonicity, thermal expansion and the electrons' part.", "The k-points can move a metal's low modes far: in our tests a denser mesh raised one by half in one metal, and made a large imaginary one real in another.", "An instability that the Fermi surface causes between the calculated wavevectors could be missed, as could a weak one to a uniform strain.", "The Debye temperature is that of a Debye spectrum with the same mean frequency, and can lie far from the usual one, which rests on the sound waves.", "Wavevectors q are in the reciprocal axes of the conventional cell.", "The values leave out spin–orbit coupling.", "The remaining notes are on the crystal's structure and ground state.", "r²SCAN+rVV10 puts Cu's and Ag's filled d levels too high, so such a compound's gap is typically 0.6 to 1.1 eV too narrow, and can close."], "caution": "Some of these results are doubtful; see the notes after them.", "values": {"has_imaginary_modes": false, "highest_frequency_cm-1": 309, "optical_frequencies_at_gamma_cm-1": [44, 46, 62, 63, 71, 83, 131, 132, 138, 154, 157, 157, 163, 181, 195, 234, 242, 253, 261, 292, 299], "frequencies_at_zone_boundary_cm-1": {"q = (0, 0, 1)": [29, 39, 50, 52, 54, 54, 59, 72, 91, 110, 136, 141, 156, 157, 162, 166, 176, 195, 241, 246, 257, 259, 295, 303], "q = (1, 0, 0)": [31, 36, 38, 42, 46, 52, 60, 71, 117, 120, 125, 132, 146, 160, 162, 163, 182, 199, 239, 243, 258, 260, 290, 309], "q = (0, 1, 0)": [32, 33, 39, 48, 49, 51, 68, 71, 114, 125, 127, 138, 147, 160, 163, 165, 177, 193, 236, 239, 259, 264, 288, 301], "q = (1/2, 1/2, 1/2)": [43, 44, 52, 57, 60, 67, 73, 75, 104, 106, 125, 130, 151, 153, 165, 167, 174, 198, 233, 250, 254, 266, 291, 305]}, "dispersion_cm-1": {"(ζ, 0, 0)": {"ζ = 0": [0, 0, 0, 44, 46, 62, 63, 71, 83, 131, 132, 138, 154, 157, 157, 163, 181, 195, 234, 242, 253, 261, 292, 299], "ζ = 1/4*": [16, 19, 40, 46, 52, 61, 64, 70, 81, 128, 131, 136, 150, 157, 162, 164, 180, 196, 236, 239, 258, 261, 291, 301], "ζ = 1/2*": [29, 39, 46, 51, 56, 65, 68, 71, 79, 123, 128, 136, 148, 156, 164, 167, 180, 197, 236, 240, 261, 262, 291, 303], "ζ = 3/4*": [36, 44, 45, 45, 50, 54, 56, 72, 103, 120, 127, 136, 147, 156, 164, 166, 181, 199, 237, 242, 261, 261, 290, 307], "ζ = 1": [31, 36, 38, 42, 46, 52, 60, 71, 117, 120, 125, 132, 146, 160, 162, 163, 182, 199, 239, 243, 258, 260, 290, 309]}, "(0, ζ, 0)": {"ζ = 0": [0, 0, 0, 44, 46, 62, 63, 71, 83, 131, 132, 138, 154, 157, 157, 163, 181, 195, 234, 242, 253, 261, 292, 299], "ζ = 1/4*": [16, 21, 38, 45, 53, 61, 64, 73, 84, 130, 132, 134, 155, 156, 159, 163, 179, 196, 237, 242, 255, 258, 292, 300], "ζ = 1/2*": [28, 40, 47, 47, 57, 61, 69, 80, 87, 127, 128, 135, 152, 157, 161, 164, 176, 197, 239, 246, 252, 260, 291, 300], "ζ = 3/4*": [33, 41, 43, 49, 53, 61, 62, 74, 105, 126, 127, 137, 148, 159, 164, 164, 176, 195, 237, 244, 256, 262, 289, 301], "ζ = 1": [32, 33, 39, 48, 49, 51, 68, 71, 114, 125, 127, 138, 147, 160, 163, 165, 177, 193, 236, 239, 259, 264, 288, 301]}, "(0, 0, ζ)": {"ζ = 0": [0, 0, 0, 44, 46, 62, 63, 71, 83, 131, 132, 138, 154, 157, 157, 163, 181, 195, 234, 242, 253, 261, 292, 299], "ζ = 1/4*": [13, 15, 28, 46, 46, 61, 62, 70, 82, 131, 132, 138, 155, 157, 158, 163, 180, 195, 236, 242, 254, 260, 292, 299], "ζ = 1/2*": [22, 27, 47, 49, 50, 59, 61, 67, 78, 126, 133, 140, 156, 157, 160, 164, 178, 195, 240, 242, 257, 259, 293, 300], "ζ = 3/4*": [27, 36, 49, 51, 52, 56, 62, 74, 79, 118, 135, 141, 156, 157, 161, 165, 177, 195, 241, 244, 257, 259, 294, 302], "ζ = 1": [29, 39, 50, 52, 54, 54, 59, 72, 91, 110, 136, 141, 156, 157, 162, 166, 176, 195, 241, 246, 257, 259, 295, 303]}}, "density_of_states": {"bin_width_cm-1": 20, "percent_of_modes": [0, 5, 17, 12, 2, 4, 10, 9, 12, 4, 0, 4, 8, 4, 4, 4]}, "mean_frequency_cm-1": 146, "mean_frequency_by_element_cm-1": {"Cu": 113, "Cd": 95, "Sn": 134, "Te": 117, "S": 241}, "debye_temperature_of_the_mean_frequency_K": 281, "widest_gap_cm-1": 34, "branch_groups": [{"branches": 17, "range_cm-1": [0, 182], "kinetic_energy_percent": {"Cu": 34, "Te": 33, "Cd": 17, "Sn": 12}}, {"branches": 1, "range_cm-1": [193, 199], "kinetic_energy_percent": {"Sn": 54, "Te": 42}}, {"branches": 4, "range_cm-1": [233, 266], "kinetic_energy_percent": {"S": 87}}, {"branches": 2, "range_cm-1": [288, 309], "kinetic_energy_percent": {"S": 84, "Sn": 15}}], "zero_point_energy_meV_per_atom": 27.2, "vibrational_free_energy_meV_per_atom": {"50 K": 26, "100 K": 20, "200 K": -5, "298 K": -40, "600 K": -192, "1000 K": -454}, "vibrational_entropy_J_per_K_mol_atoms": {"50 K": 6.8, "100 K": 16.2, "200 K": 30.1, "298 K": 39.3, "600 K": 56.2, "1000 K": 68.8}, "isochoric_heat_capacity_J_per_K_mol_atoms": {"50 K": 9.9, "100 K": 17.2, "200 K": 22.3, "298 K": 23.7, "600 K": 24.6, "1000 K": 24.8}, "isochoric_specific_heat_at_298_K_J_per_g_K": 0.279, "mean_on_site_force_constant_N_per_m": {"Cu": 58, "Cd": 81, "Sn": 169, "Te": 128, "S": 118}, "rms_displacement_along_one_axis_at_298_K_Å": {"Cu": 0.143, "Cd": 0.136, "Sn": 0.107, "Te": 0.114, "S": 0.111}, "rms_displacement_along_one_axis_at_0_K_Å": {"Cu": 0.055, "Cd": 0.047, "Sn": 0.04, "Te": 0.04, "S": 0.053}, "rms_displacement_by_axis_at_298_K_Å": {"Cu": {"a": 0.143, "b": 0.14, "c": 0.146}, "Cd": {"a": 0.135, "b": 0.137, "c": 0.136}, "Sn": {"a": 0.113, "b": 0.106, "c": 0.101}, "Te": {"a": 0.123, "b": 0.111, "c": 0.108}, "S": {"a": 0.111, "b": 0.113, "c": 0.11}}}, "structure": {"cell": {"a": 8.31, "b": 8.333, "c": 11.581}, "sites": [["Cu", "8b", 0.25, 0.25, 0], ["Cd", "4a", 0, 0, 0.2059], ["Sn", "4a", 0, 0, 0.7189], ["Te", "8c", 0, 0.247, 0.3694], ["S", "8d", 0.2372, 0, 0.5879]], "relaxed_in": "r²SCAN+rVV10", "starting_structure": "a calculated one from the Open Quantum Materials Database"}, "ground_state": {"method": "r²SCAN+rVV10", "program": "dft", "energy_above_hull_meV_per_atom": 58, "magnetic_order": "none"}, "notes_on_the_results": {"notes": ["For the interpolation, each force constant is shared among its pair's periodic images, with weights that fall as the seventh power of their distance, and the shares are then adjusted to meet Born and Huang's conditions of rotational invariance and zero stress. That leaves the modes at the superlattice's own wavevectors as they were calculated.", "The zone's boundary is listed only where a wave doubles the cell. The softest mode there has 47% of its kinetic energy on Te, 32% on Cu and 12% on Cd, and moves the atoms mostly along a. Cu moves furthest.", "It's calculated as a metal, without LO–TO splitting, so if the real crystal has a gap, the top of each band of modes may be too low.", "The dispersion's lines are in the reciprocal axes of the conventional cell, and run from Γ up to the wave that doubles the primitive cell. A point with * is interpolated, which is least sure for the lowest branches, and can make a real mode imaginary, or an imaginary one real."]}, "run_times": {"this_property": ["r²SCAN+rVV10 single point, 47 runs: from 41 s (8 atoms, 576 k-points) to 13 min (16 atoms, 288 k-points) on 4 vCPUs, summing to 3.7 h.", "r²SCAN+rVV10 single point, 14 runs: from 17 s (8 atoms, 576 k-points) to 82 s (16 atoms, 288 k-points) on 16 vCPUs, summing to 12 min.", "r²SCAN+rVV10 single point, 2 runs: 4 s (8 atoms, 576 k-points) and 5 s (16 atoms, 288 k-points) on one H100 GPU.", "phonopy, phonon spectrum and thermal properties from given force constants (8 atoms): 2 s on 4 vCPUs (Intel Xeon).", "phonopy, phonon spectrum and thermal properties from given force constants (8 atoms): 1 s on 1 vCPU (Intel Xeon).", "phonopy, phonon density of states from given force constants (8 atoms): 1 s on 1 vCPU (Intel Xeon).", "phonopy, phonon dispersion from given force constants (8 atoms): 1 s on 1 vCPU (Intel Xeon).", "Together these used 18 vCPU-hours and 9 s of an H100."]}}